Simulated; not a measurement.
{"fragment": "CH3NCH2", "formula": "C2H5N", "face": "NiAl(100)", "about": "Part of a network of reactions for the thermal atomic layer deposition of NiAl on itself. The slab was cut from the crystal at rev-vdW-DF2's lattice (a = 2.881 Å), and is 8.6 Å thick, with its lowest 57% of atoms held and Al outermost. In rev-vdW-DF2 its surface energy is 26% above that of the lowest face that was tried, (110), at chemical potentials midway between those of the film's equilibria with its two neighbouring solids. In rev-vdW-DF2's tests of this slab with Cl, CO and an adatom, a finer k-mesh than the energies' moved an energy of adsorption by up to 0.02 eV (1.4%), a wider cell (where the site was the same) by 0.007 eV (0.4%), and more held layers by 0.03 eV (1.9%), where the percentages are of those energies' mean size.", "method": "Plane-wave PAW DFT. rev-vdW-DF2 made the structures and vibrations, from starts that learned potentials proposed, and r²SCAN+rVV10, optB88-vdW and RPBE are single points on those structures. optB88-vdW is close kin to rev-vdW-DF2, so their agreement shows little, and RPBE has no dispersion, so it binds large fragments too weakly. A star marks what is adsorbed. Each fragment is alone in its cell on a clean face, where a film that grows is crowded and rough. Energies are electronic, with no zero-point energy unless they say so. The slab is Al48Ni36, with its lowest 48 atoms held, in a cell of 1.00 nm² by 25 Å, with a dipole correction. Its k-mesh is 2×2 shifted for structures and 3×3 shifted for energies, which are extrapolated from a Gaussian smearing of 0.2 eV. Each energy had a search for lower electronic states. rev-vdW-DF2's also tested for a magnet, and the other methods have spin only where it found one. Free molecules and solids were relaxed in rev-vdW-DF2 too, in cells and meshes of their own, and each method has one cutoff for them and the slab. Atoms count as bonded within 1.22 times the sum of their covalent radii plus 0.1 Å, and hollows of different stacking aren't told apart. Wavenumbers are with the slab held still, so by the reduced mass the stretch of a bond to one of its atoms is too low, by up to about half where that atom is much the lighter.", "search": "The learned potential PET-MAD relaxed 112 starts, which were made by docking it at random sites. It then tried 64 changes to the lowest. Another learned potential relaxed 144 more starts. DFT relaxed 4 of the proposed structures.", "known_errors": ["Against 9 binding energies of H, O and small molecules on Ru, Rh and Ir, derived from measurements, the mean absolute error was 0.33 eV (29% of the mean size) in rev-vdW-DF2, 0.49 (43%) in r²SCAN+rVV10, 0.33 (29%) in optB88-vdW and 0.29 (25%) in RPBE. In rev-vdW-DF2, all of them were too strong. RPBE's error is mostly that of NH₃ and two alkanes, which it binds too weakly or not at all. In rev-vdW-DF2, 7 differences between them of over 0.2 eV (0.61 on average) were 25% off, and 100% had the right sign. So rev-vdW-DF2 missed our pass mark (0.2 eV and 25%, with differences under 50% off and 85% right in sign). Trends between faces are barely tested. No measured case had a halogen, a precursor or a large ligand, or was on Mo or a compound.", "A random 75 early fragments were searched again, about three times as hard and from another seed. In rev-vdW-DF2 that found a state over 0.1 eV lower (3% of a mean formation energy) in 6 of them, by at most 0.8 eV. The larger ones among them had had about 50 to 65 starts on PET-MAD, where later ones have 112."], "first_starts_that_became_something_else_on_PET-MAD": {"CH3NCH* + H*": 3}, "adsorption_energy_eV": {"reaction": "CH3NCH2(g) → CH3NCH2*", "rev-vdW-DF2": -2.7, "r²SCAN+rVV10": -2.91, "optB88-vdW": -2.77, "RPBE": -1.84, "range": "1.07 eV, 42% of their mean size (0.21 eV without RPBE)", "signs": "agree"}, "formation_energy_eV": {"reaction": "2 CH4(g) + NH3(g) → CH3NCH2* + 3 H2(g)", "rev-vdW-DF2": 0.41, "r²SCAN+rVV10": 0.58, "optB88-vdW": 0.28, "RPBE": 1.48, "range": "1.20 eV, 175% of their mean size (0.30 eV without RPBE)", "signs": "agree"}, "desorption": {"about": "Whole, by detailed balance with an ideal gas, assuming that every collision sticks with no barrier, on 15 sites a nm². It may react sooner. The adsorbate's atoms vibrate harmonically on a rigid slab, with imaginary modes and those under 50 cm⁻¹ raised to that, which understates the entropy of what is loosely bound.", "°C": [200, 300, 400], "rev-vdW-DF2_zero_point_change_on_adsorbing_eV": 0.04, "free_energy_of_adsorption_at_10_Pa_eV": {"rev-vdW-DF2": [-1.33, -1.05, -0.77], "r²SCAN+rVV10": [-1.54, -1.26, -0.99], "optB88-vdW": [-1.4, -1.12, -0.84], "RPBE": [-0.47, -0.19, 0.09]}, "log10_rate_constant_per_s": {"rev-vdW-DF2": [-10.0, -5.2, -1.8], "r²SCAN+rVV10": [-12.3, -7.0, -3.4], "optB88-vdW": [-10.8, -5.8, -2.3], "RPBE": [-0.9, 2.4, 4.7], "range": [11.4, 9.4, 8.1], "range_without_RPBE": [2.3, 1.8, 1.6]}}, "in_rev-vdW-DF2": {"bonded": "C to 1 Al; N to 2 Al", "bonds_to_the_slab_Å": {"C1–Al(s)": [2.07], "N4–Al(s)": [1.97, 2.07]}, "own_bonds_Å": {"C1–H2": 1.11, "C1–H3": 1.11, "C1–N4": 1.51, "N4–C5": 1.48, "C5–H6": 1.1, "C5–H7": 1.1, "C5–H8": 1.1}, "bader_charge_e": -1.59, "bader_charges_e": {"C1": -0.37, "H2": -0.02, "H3": -0.01, "N4": -1.49, "C5": 0.3, "H6": -0.01, "H7": 0.0, "H8": 0.0}, "work_function_eV": {"clean": 4.22, "with_it": 3.82}, "largest_move_of_a_slab_atom_Å": 0.28, "wavenumbers_cm-1": "128 166 184 249 289 367 388 559 617 836 1024 1083 1094 1157 1182 1386 1401 1427 1446 2858 2896 2901 2960 2972", "structure_Å": "C1 0.00 0.00 1.82; H2 -0.97 0.03 2.36; H3 0.73 -0.43 2.53; N4 0.45 1.41 1.49; C5 0.83 2.13 2.72; H6 1.17 3.15 2.47; H7 1.64 1.61 3.25; H8 -0.04 2.21 3.40; Al(s) -0.01 -1.14 0.09; Al(s) -0.62 2.49 0.08; Al(s) 1.69 1.15 -0.02"}, "run_times": ["a search for a fragment's poses with the learned potential PET-MAD (92 atoms): 574 s on 16 vCPUs (AMD EPYC).", "relaxations with a learned potential, and not DFT (92 atoms): 22 s on one shared H100.", "rev-vdW-DF2 relaxation of a slab, 5 runs (84 to 92 atoms): 53 to 163 s each on 16 vCPUs (AMD EPYC, Intel Xeon).", "rev-vdW-DF2 single point on a slab, with a search for lower electronic states, 3 runs (84 to 92 atoms): 25 to 693 s each on 16 vCPUs (AMD EPYC, Intel Xeon).", "r²SCAN+rVV10 single point on a slab, with a search for lower electronic states, 2 runs (84 to 92 atoms): 178 to 214 s each on 16 vCPUs (AMD EPYC, Intel Xeon).", "optB88-vdW single point on a slab, with a search for lower electronic states, 2 runs (84 to 92 atoms): 37 to 79 s each on 16 vCPUs (AMD EPYC, Intel Xeon).", "RPBE single point on a slab, with a search for lower electronic states, 2 runs (84 to 92 atoms): 36 to 58 s each on 16 vCPUs (AMD EPYC, Intel Xeon).", "rev-vdW-DF2 force constants of an adsorbate by finite differences in the DFT code, 2 runs (92 atoms): 493 to 546 s each on 16 vCPUs (Intel Xeon)."]}